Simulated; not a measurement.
{"formula": "Sc2Pt4GaAl", "space_group": "P-3m1", "property": "relaxed structure and formation energy", "method": {"name": "r²SCAN", "program": "our DFT code", "known_error": "On alloys and other crystals with few anions or none in our tests, it missed measured formation enthalpies by 0.05 eV per atom and volumes by 1.5% on average. Its competing phases and elements may have used one too. Put on one zero, their energies agreed within 0.13 meV per atom in nine of ten, but about one magnetic run in fifty ended in another state."}, "notes": ["A learned potential took the relaxation's first steps, and DFT finished it. No distortion of lower symmetry was looked for, except any that an order of spins or orbitals brings, so the crystal may be unstable against one.", "The values with spin–orbit coupling rest on a further run, with no atom moved. All the others leave it out. In our tests on six compounds, our DFT code and VASP differed by 0.01 eV per atom on average in the coupling's effect on the formation energy.", "The hull is built from a list of measured and predicted phases of these elements, in the same method. Most of those were relaxed by a learned potential and then loosely by DFT, which in a few left the potential's cell as it was.", "In our tests the cohesive energies of 22 transition metals missed by 0.4 eV per atom on average, and a compound carries its elements' errors in proportion.", "The states at the Fermi level are averaged over about 0.1 eV.", "A label such as Pt1 counts that element's sites, in the structure's order.", "The formation energy is relative to hcp Sc (ferromagnetic in r²SCAN, unlike the real metal; the moments lower that metal by about 40 meV per Sc atom), fcc Pt, α-Ga and fcc Al.", "Our list of phases has no other structure of this formula, so none was compared."], "structure": {"cell": {"a": 4.247, "c": 8.71}, "sites": [["Sc", "2d", "1/3", "2/3", 0.2489], ["Pt", "2d", "1/3", "2/3", 0.5886], ["Pt", "2d", "1/3", "2/3", 0.9096], ["Ga", "1a", 0, 0, 0], ["Al", "1b", 0, 0, 0.5]], "relaxed_in": "r²SCAN", "before_relaxation": {"source": "a calculated one from the Open Quantum Materials Database", "space_group": "P-3m1", "cell": {"a": 4.283, "c": 8.755}, "sites": [["Sc", "2d", "1/3", "2/3", 0.2495], ["Pt", "2d", "1/3", "2/3", 0.5888], ["Pt", "2d", "1/3", "2/3", 0.9096], ["Ga", "1a", 0, 0, 0], ["Al", "1b", 0, 0, 0.5]]}}, "values": {"formation_energy_eV_per_atom": -1.177, "energy_above_hull_meV_per_atom": 15, "cohesive_energy_eV_per_atom": 5.83, "band_gap_eV": 0.0, "states_at_fermi_level_per_eV_per_atom": 0.62, "unenhanced_sommerfeld_coefficient_mJ_per_K2_per_mol_of_atoms": 1.46, "density_g_per_cm3": 11.8, "volume_Å3_per_atom": 17.01, "magnetic_order": "none", "formation_energy_with_spin_orbit_eV_per_atom": -1.155, "band_gap_with_spin_orbit_eV": 0.0, "states_at_fermi_level_with_spin_orbit_per_eV_per_atom": 0.56, "dimensions_of_bonding": 3, "is_polar": false, "nearest_neighbours_Å": {"Pt–Al": 2.57, "Pt–Ga": 2.58, "Sc–Pt": 2.81}, "neighbours": {"Sc": "8 Pt (3 at 2.81, 3 at 2.83 and 2 at 2.96 Å), 3 Ga at 3.27 Å and 3 Al at 3.29 Å", "Pt1": "3 Al at 2.57 Å, 4 Pt (1 at 2.80 and 3 at 2.90 Å) and 4 Sc (3 at 2.83 and 1 at 2.96 Å)", "Pt2": "3 Ga at 2.58 Å, 4 Pt (1 at 2.80 and 3 at 2.91 Å) and 4 Sc (3 at 2.81 and 1 at 2.96 Å)", "Ga": "6 Pt at 2.58 Å and 6 Sc at 3.27 Å", "Al": "6 Pt at 2.57 Å and 6 Sc at 3.29 Å"}, "lowest_mixture_of_other_formulas": [{"formula": "ScPt3Al2", "space_group": "P6_3/mmc", "share_of_atoms": 0.375, "formation_energy_eV_per_atom": -1.243, "structure_is_by_analogy": true}, {"formula": "Sc4Pt7Ga6", "space_group": "Im-3m", "share_of_atoms": 0.354, "formation_energy_eV_per_atom": -1.093, "structure_is_from": "Alexandria"}, {"formula": "ScPt2", "space_group": "I4_1/amd", "share_of_atoms": 0.188, "formation_energy_eV_per_atom": -1.218, "structure_is_from": "Alexandria"}, {"formula": "ScPt", "space_group": "Cmcm", "share_of_atoms": 0.083, "formation_energy_eV_per_atom": -1.32, "structure_is_from": "OQMD"}], "energy_above_that_mixture_meV_per_atom": 15}, "notes_on_the_results": {"notes": ["The ScPt in the mixture lies 15 meV per atom below a measured form, which is in space group Pm-3m (COD 1523662).", "No lower state came from starting with parallel or opposed spins."]}, "run_times": {"relaxation_and_ground_state": ["The learned potential PET-MAD, first guess at the structure, which DFT may not use (8 atoms): 12 s on 4 vCPUs (Intel Xeon).", "Our DFT code, r²SCAN single point, 10 runs: from 7 s (8 atoms, 243 k-points, light settings) to 23 s (16 atoms, 144 k-points, spin-polarised, light settings) on 4 vCPUs (AMD EPYC), summing to 2.4 min.", "Our DFT code, r²SCAN single point, 2 runs (16 atoms, 144 k-points, spin-polarised, light settings): 15 to 21 s each on 16 vCPUs (AMD EPYC).", "Our DFT code, r²SCAN relaxation, 2 runs (8 atoms): 8 s (375 k-points, 5 steps) and 11 s (882 k-points, 4 steps) on 16 vCPUs.", "Our DFT code, r²SCAN single point with band energies (8 atoms, 405 k-points, bands at 212 k-points): 10 s on 16 vCPUs (AMD EPYC).", "Our DFT code, r²SCAN single point with density of states (8 atoms, 196 k-points, 1,568-point k-mesh for the density of states): 20 s on 4 vCPUs (AMD EPYC).", "Our DFT code, r²SCAN+SOC single point with density of states (8 atoms, 196 k-points, 1,568-point k-mesh for the density of states): 20 s on 16 vCPUs (AMD EPYC).", "Together these used 35 vCPU-minutes."]}}